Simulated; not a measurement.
{"formula": "ZnGaSb2", "space_group": "I-42d", "property": "optical response and colour of a metal", "method": {"name": "r²SCAN+rVV10", "program": "dft", "known_error": "In our tests on 21 metals, its reflectance near 633 nm missed the measured one by 4 percentage points in the median, but by 19 to 28 in copper, TiN and AuAl₂, and in an earlier test by 38 in VN."}, "notes": ["The spectrum is that of independent particles, without local fields or spin–orbit coupling. The free electrons' damping isn't calculated, but taken as 0.1 eV. The transitions between bands are smeared by 0.1 eV, and their lifetimes, which would smooth peaks and dips, are left out.", "A reflectance is a flat surface's at normal incidence, and the colour is that of its mirror reflection in daylight. They and ε are means over polarisations. The film is free-standing and has that mean ε, and the sunlight is AM1.5G. The sphere is far smaller than the wavelength, and a value for a range is a mean over photon energy. The dip is the lowest clear local minimum from 390 to 750 nm, and its place is only rough.", "The lowest plasmon is taken as the first energy at which ε₁ rises through zero with an ε₂ under 2, or under 5 if that zero is sharp. The strongest peak of energy loss can lie far higher. Over 8 eV ε₁ often grazes zero, so the plasmon can be many eV wide, and another zero could have counted. Its energy hasn't been tested against measurement."], "structure": {"cell": {"a": 6.076, "c": 12.024}, "sites": [["Zn", "4a", 0, 0, 0], ["Ga", "4b", 0, 0, 0.5], ["Sb", "8d", 0.2459, 0.25, 0.125]], "relaxed_in": "r²SCAN+rVV10", "starting_structure": "a calculated one from the Alexandria database"}, "values": {"unscreened_plasma_energy_of_free_electrons_eV": 4.56, "least_unscreened_plasma_energy_over_polarisations_eV": 4.45, "polarisation_of_plasmon_and_onset": "none, as they are those of the mean ε", "lowest_plasmon_eV": 14.28, "interband_onset_eV": null, "reflectance_percent": {"450 nm": 29, "550 nm": 23, "633 nm": 13, "650 nm": 15}, "permittivity_at_633_nm": {"ε1": 2.0, "ε2": 2.3}, "dip_in_reflectance": {"wavelength_nm": 620, "reflectance_percent": 12}, "interband_ε2": {"0.5 eV": 15, "0.75 eV": 8.7, "1 eV": 12, "1.25 eV": 8.4, "1.5 eV": 5.1, "2 eV": 1.9, "3 eV": 6.5, "5 eV": 9.9}, "colour_CIELAB": {"L*": 53, "a*": -9, "b*": -14, "C*": 16}, "sunlight_absorbed_by_an_opaque_piece_percent": 54, "daylight_through_a_10_nm_film_percent": 68, "width_of_hyperbolic_range_eV": 0.0, "absorption_of_a_small_sphere_in_water_um2_per_um3": {"400 to 700 nm": 11, "700 to 1350 nm": 19}, "mean_interband_ε2_from_800_to_2500_nm": 9.4}, "ground_state": {"method": "r²SCAN+rVV10", "program": "dft", "energy_above_hull_meV_per_atom": 82, "magnetic_order": "none"}, "notes_on_the_results": {"notes": ["The free electrons' plasma energy is 4.56 eV (4.4 across c and 4.8 along c). The mean ε₁ first rises through zero at 1.82 eV, but with an ε₂ of 3.0 that is too damped to count as a plasmon. With such a loss a zero counts only if its width is under a fifth of its energy, and this one's width is 0.40 eV. The lowest zero that is sharp, or has little loss, is the plasmon at 14.28 eV.", "Up to 8 eV, the mean ε₂ of the transitions between bands has local peaks of 12 at 1.0 eV and 21 at 4.0 eV. It is already over 1 at 0.3 eV, the lowest energy that is looked at, so no onset is given. A clear window, in which it stays under 1 just above the plasmon, is looked for only where the plasmon lies under 5 eV.", "At 633 nm, depending on the polarisation, it reflects 12% across c and 15% along c, a contrast of 3 points.", "Between 0.5 and 5 eV, a small sphere of it in water absorbs with its most prominent peak at 1.67 eV, where its cross-section for each volume is 41 μm² per μm³ and ε is −2.1 + 3.7i for the polarisation that absorbs most. By 5 eV that cross-section has risen further, to 54. The sphere's plasmon needs ε₁ near −3.5 and a small ε₂.", "From 4.00 eV to 4.19 eV, ε₁ is negative for one polarisation and positive for another, and that is the widest of several such stretches. But to count as hyperbolic it has to be larger in size than ε₂ in both, and no such range is 0.05 eV wide. Within that stretch it comes nearest at 4.12 eV, where ε is 3.0 + 22i across c and −2.6 + 18i along c."]}, "run_times": {"this_property": ["r²SCAN+rVV10 single point with independent-particle optics (8 atoms, 245 k-points, 117 bands, k·p interpolation between the k-points): 71 s on 4 vCPUs (Intel Xeon)."]}}